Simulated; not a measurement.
{"formula": "Sn0.743Ba0.257Te", "space_group": "Fm-3m", "property": "random alloy", "of": {"alloy": "Sn1-xBaxTe", "x": 0.257}, "method": {"name": "r²SCAN+rVV10 on a special quasirandom cell of 70 atoms, at 0 K and without the entropy of mixing; the gap is HSE06's without spin–orbit coupling, self-consistent on one k-point, plus what a dense mesh adds in the end members, and with degenerate band edges averaged", "program": "The DFT code, and icet 4.0 for the arrangement", "known_error": "In our tests on seven alloys with a gap and no moments, whose interaction parameters were between 0 and 0.25 eV, those lay 0.03 eV from measured or fitted values on average, usually above."}, "notes": ["The distances are means over each shared site's 6 nearest atoms.", "The formation energy is relative to bcc Ba, grey Sn and trigonal Te."], "structure": {"cell": {"a": 6.548}, "sites": [[{"Sn": 0.743, "Ba": 0.257}, "4a", 0, 0, 0], ["Te", "4b", 0.5, 0.5, 0.5]], "relaxed_in": "r²SCAN+rVV10", "starting_structure": "one between the relaxed SnTe and BaTe, both begun in the structure of SnTe, which is a measured one from the Crystallography Open Database"}, "values": {"band_gap_eV": null, "end_members_gaps_in_this_structure_eV": {"SnTe": 0.17, "BaTe": 2.3}, "mixing_energy_meV_per_atom": 49.3, "interaction_parameter_eV_per_shared_site": 0.516, "formation_energy_eV_per_atom": -0.705, "density_g_per_cm3": 5.94, "volume_Å3_per_atom": 35.09, "volume_above_vegards_law_percent": 2.0, "mean_nearest_neighbour_distances_Å": {"Sn–Te": 3.24, "Ba–Te": 3.41}}, "ground_state": {"method": "r²SCAN+rVV10", "program": "dft", "energy_above_hull_meV_per_atom": 49}, "notes_on_the_results": {"notes": ["Its gap in HSE06 has no value. Taken as they stand, this cell's levels give 1.29 eV, but that is 0.6 eV above the line between the end members' gaps, and so small a cell probably lacks the clusters that would narrow it.", "The structure is the supercell's average, in SnTe's symmetry, and the atoms lie up to 0.38 Å from its sites. A learned potential took the relaxation's first steps, and DFT finished it."]}, "run_times": {"this_property": ["r²SCAN+rVV10 single point, 2 runs (2 atoms): 4 s (5×5×5 k-mesh, spin-polarised) and 4 s (9×9×9 k-mesh) on 4 vCPUs (AMD EPYC).", "r²SCAN+rVV10 relaxation (2 atoms, 7×7×7 k-mesh, 4 steps): 5 s on 4 vCPUs (AMD EPYC).", "r²SCAN+rVV10 single point with band energies, 3 runs (2 atoms, 7×7×7 k-mesh): from 4 s (bands at 11 k-points) to 7 s (bands at 377 k-points) on 4 vCPUs (AMD EPYC), summing to 16 s.", "r²SCAN+rVV10 single point with density of states (2 atoms, 13×13×13 k-mesh): 5 s on 4 vCPUs (AMD EPYC).", "r²SCAN+rVV10+SOC single point with density of states (2 atoms, 13×13×13 k-mesh): 10 s on 16 vCPUs (AMD EPYC).", "r²SCAN+rVV10+SOC single point with band energies (2 atoms, 13×13×13 k-mesh, bands at 9 k-points): 10 s on 4 vCPUs (AMD EPYC).", "r²SCAN+rVV10+SOC single point with band energies (2 atoms, 13×13×13 k-mesh, with a search for the band edges over many further k-points): 6 s on 16 vCPUs (AMD EPYC).", "The learned potential PET-MAD, first guess at the structure, which DFT may not use (2 atoms): 11 s on 4 vCPUs (AMD EPYC).", "r²SCAN+rVV10 single point, 4 runs (2 atoms): from 6 s (5×5×5 k-mesh, spin-polarised) to 11 s (280 k-points) on 4 vCPUs (Intel Xeon), summing to 32 s.", "r²SCAN+rVV10 relaxation, 4 runs (2 atoms): from 5 s (4×4×4 k-mesh, 2 steps) to 9 s (4×4×4 k-mesh, 6 steps) on 4 vCPUs (Intel Xeon), summing to 30 s.", "r²SCAN+rVV10 relaxation (70 atoms, 2×2×2 k-mesh, 6 steps): 4.7 min on 16 vCPUs (Intel Xeon).", "r²SCAN+rVV10 single point with band energies, 5 runs (2 atoms): from 5 s (5×5×5 k-mesh, bands at 6 k-points) to 7 s (35 k-points, bands at 4 k-points) on 4 vCPUs (Intel Xeon), summing to 32 s.", "r²SCAN+rVV10 single point with band energies (70 atoms, 1 k-point, bands at 16 k-points): 2.5 min on 16 vCPUs (Intel Xeon).", "The learned potential PET-MAD, relaxations of the shaken end members, with the choice of their supercell (70 atoms): 33 s on 4 vCPUs (AMD EPYC).", "HSE06 single point with band energies, 4 runs (2 atoms, bands at 4 k-points): from 8 s (35 k-points) to 16 s (6×6×6 k-mesh) on 16 vCPUs, summing to 45 s.", "icet and the learned potential PET-MAD, search for a special quasirandom structure, and its relaxation to start DFT from (70 atoms): 55 s on 4 vCPUs (AMD EPYC).", "r²SCAN+rVV10+SOC single point with band energies, 2 runs (2 atoms, 35 k-points, bands at 4 k-points): 8 to 11 s each on 4 vCPUs (Intel Xeon).", "r²SCAN+rVV10+SOC single point with band energies (70 atoms, 1 k-point, bands at 1 k-point): 52 s on 16 vCPUs (AMD EPYC).", "HSE06 single point with unfolded bands (70 atoms, 1 k-point, bands at 2 k-points): 29 min on 32 vCPUs (Intel Xeon).", "Together these used 18 vCPU-hours.", "Of these, the runs added for a random alloy's supercell (methods run: r²SCAN+rVV10, a learned potential, HSE06, r²SCAN+rVV10+SOC) used 18 vCPU-hours.", "A calculation may also rest on runs that weren't added for it.", "Its runs, timed or not, include those on its pure end members."]}}